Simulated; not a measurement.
{"title": "The resistivity that dilute C adds to Al3V", "method": "Plane-wave PAW DFT in our DFT code, at 570 eV with a Fermi–Dirac smearing of 0.1 eV. In a small cell of 64 sites, r²SCAN relaxed each defect from one or more shaken starts with no symmetry, and the lowest end was searched for lower electronic and magnetic states in each functional but LAK, which is run without spin, and only where r²SCAN finds no moment. A moment that gains under 0.01 eV is dropped. That form, and up to two within 0.2 eV of it, were then relaxed with their symmetry held in a large cell of 256 sites at the crystal's own lattice, which chose between them. The resistivity is that of a lone defect in the infinite metal, to all orders in the large cell's self-consistent potential (on 4×4×4 k-points), and is averaged over its equivalent sites and orientations. One at.% is one defect for each 100 of the crystal's atoms. The final runs, which give the resistivities, moments and energies (but for those of the next lowest ends), have a smearing of 0.03 eV instead, unless a doubt says otherwise. They start from the structures and moments that were found with 0.1 eV, and have no spin where there were no moments. PBEsol, RPBE and LAK take the same structure, scaled to their own volume of the crystal. It's the cold, dilute limit, with no phonons, clusters or Kondo effect, and with no spin–orbit coupling unless that is named.", "our tests": "In our r²SCAN tests on about ten symmetric defects in six good metals, a denser mesh or a smearing of 0.04 eV changed the resistivity by at most 2%, and a cell of half the size by at most 4% (or 5% for one very weak scatterer). On 28 impurities' places, about twice as many fresh starts of the same kinds found nothing lower by more than about 0.01 eV, but other kinds of start often did. The functionals' spread is no bound on the error. In the cases that have a smearing of 0.03 eV and a denser mesh, one or three fewer divisions changed about 1,000 resistivities with no moment by a median 0.1%, and none by over 10%. Of those with a moment, they changed 2 of 164 in compounds by over 10%, and 8 of 57 in elements. In nonmagnetic hosts they changed the cells' moments by a median 6%, and about one in six by over 20%. The lab check had a smearing of 0.1 eV. Every guest between the sites also had a separate search, which began with it in a host atom's place. That found a lower form for about one in twelve, all in compounds, and their records give that form or tell of it. About half of all the guests between the sites also had a wider search in VASP, which led to a form lower than ours for about 4% of them, so some of the rest probably have one too. Where H, B, C, N, O, F, P, S, Cl or Ar stands for a host atom, it was also searched from farther off that site. That found a lower form or pair at about one site in five, as their records say. Other guests had that search only in a few roomy hosts. About 600 of the searched sites also had a wider search in VASP, which led to a still lower form or pair at about 4% of them, so some of the rest probably have one too.", "lab check": "This method passed its lab check on elemental metals. The main method differed from the measured residual resistivities of 67 solutes and vacancies, in 12 elemental metals, by 30% on average, where our limit for passing is 35%. The 6 vacancies were off by a factor of 1.6 on average (5 too high), and the 12 solutes in cobalt by a factor of 1.6 on average (11 too low). The worst was a magnetic solute, too low by a factor of 4.9 in r²SCAN, but within a quarter in three other functionals. The main method differed from 6 less certain values, among them Ru's only two, by a factor of 2.3 on average. We found no measurement for Rh, Ir or a compound.", "host": {"formula": "Al3V", "structure": "D022", "space group": "I4/mmm (139)", "a, b and c in r²SCAN, Å": [3.745, 3.745, 8.241]}, "defects": [{"defect": "C between the sites", "the added resistivity in the dilute limit, in µΩ·cm per at.%, as a mean over directions": {"r²SCAN": 122.0, "PBEsol": 86.5, "RPBE": 96.9, "LAK": 142.0}, "the methods' range, as % of their mean": 50, "that resistivity along each axis, in r²SCAN": {"a": 130.0, "c": 106.0}, "that resistivity from the small cell, in r²SCAN": {"relaxed": 181.0}, "the relaxed defect, in r²SCAN": {"nearest atoms' distances from it, Å (and those of their sites in the perfect crystal)": ["2 V at 1.94 (1.87)", "2 Al at 1.99 (1.87)", "2 Al at 2.12 (2.06)"], "largest move of a host atom, Å": 0.12, "swelling of the crystal at a fixed number of sites, Å³, from the stress": 6.8}, "search": {"starts": 6, "of which ended in this form": 3, "next lowest ends, in r²SCAN": [{"eV higher, in the small cell": 1.26, "nearest atoms": {"V": 1, "Al": 5}, "shortest distance, Å": 1.92}]}, "doubts": ["Some of these results are doubtful; see the notes after them."], "notes_on_the_results": {"doubts": ["Defects add very much in this crystal, as they do in semimetals. The value is only the slope at vanishing concentration, with the pure, cold crystal's Fermi level. A whole at.% would shift and blur the bands, and may add far less, as it may at room temperature.", "The small cell's value is 48% higher, so the large one's may not have converged.", "In r²SCAN, PBEsol and LAK the program warns that the defect's disturbance fills the supercell.", "In LAK the sum over the host's states may be over 5% off, by the program's own estimate."]}}, {"defect": "C bound to a vacancy on the Al site 2b", "the added resistivity in the dilute limit, in µΩ·cm per at.%, as a mean over directions": {"r²SCAN": 90.5, "PBEsol": 61.2, "RPBE": 72.0, "LAK": 96.7}, "the methods' range, as % of their mean": 44, "that resistivity along each axis, in r²SCAN": {"a": 97.5, "c": 76.4}, "that resistivity from the small cell, in r²SCAN": {"relaxed": 79.5, "with the host's atoms left on their sites": 129.0}, "the relaxed defect, in r²SCAN": {"nearest atoms' distances from it, Å (and those of their sites in the perfect crystal)": ["2 V at 1.93 (1.87)", "1 Al at 2.04 (1.96)", "2 Al at 2.05 (2.06)"], "largest move of a host atom, Å": 0.11, "distance from the site's middle, Å": 1.78, "swelling of the crystal at a fixed number of sites, Å³, from the stress": 1.3}, "search": {"starts": 6, "of which ended in this form": 6}, "doubts": ["Some of these results are doubtful; see the notes after them."], "notes_on_the_results": {"doubts": ["Defects add very much in this crystal, as they do in semimetals. The value is only the slope at vanishing concentration, with the pure, cold crystal's Fermi level. A whole at.% would shift and blur the bands, and may add far less, as it may at room temperature.", "In LAK the sum over the host's states may be over 5% off, by the program's own estimate."]}}, {"defect": "C bound to a vacancy on the Al site 4d", "the added resistivity in the dilute limit, in µΩ·cm per at.%, as a mean over directions": {"r²SCAN": 127.0, "PBEsol": 88.7, "RPBE": 105.0, "LAK": 158.0}, "the methods' range, as % of their mean": 58, "that resistivity along each axis, in r²SCAN": {"a": 112.0, "c": 157.0}, "that resistivity from the small cell, in r²SCAN": {"relaxed": 119.0, "with the host's atoms left on their sites": 175.0}, "the relaxed defect, in r²SCAN": {"nearest atoms' distances from it, Å (and those of their sites in the perfect crystal)": ["2 V at 1.94 (1.87)", "2 Al at 1.95 (1.87)", "1 Al at 2.12 (2.07)"], "largest move of a host atom, Å": 0.11, "distance from the site's middle, Å": 2.05, "swelling of the crystal at a fixed number of sites, Å³, from the stress": 1.6}, "search": {"starts": 9, "of which ended in this form": 2, "next lowest ends, in r²SCAN": [{"eV higher, in the small cell": 1.24, "nearest atoms": {"V": 3, "Al": 3}, "shortest distance, Å": 1.96}, {"eV higher, in the small cell": 1.3, "nearest atoms": {"V": 1, "Al": 4}, "shortest distance, Å": 1.85}]}, "doubts": ["Some of these results are doubtful; see the notes after them."], "notes_on_the_results": {"doubts": ["Defects add very much in this crystal, as they do in semimetals. The value is only the slope at vanishing concentration, with the pure, cold crystal's Fermi level. A whole at.% would shift and blur the bands, and may add far less, as it may at room temperature."]}}, {"defect": "C beside a vacancy on the V site", "the added resistivity in the dilute limit, in µΩ·cm per at.%, as a mean over directions": {"r²SCAN": 731.0, "PBEsol": 392.0, "RPBE": 460.0, "LAK": 840.0}, "the methods' range, as % of their mean": 74, "that resistivity along each axis, in r²SCAN": {"a": 879.0, "c": 435.0}, "that resistivity from the small cell, in r²SCAN": {"relaxed": 609.0, "with the host's atoms left on their sites": 654.0}, "the relaxed defect, in r²SCAN": {"nearest atoms' distances from it, Å (and those of their sites in the perfect crystal)": ["2 Al at 1.95 (1.87)", "1 V at 2.01 (1.90)", "2 Al at 2.06 (2.06)"], "largest move of a host atom, Å": 0.11, "distance from the site's middle, Å": 1.85, "swelling of the crystal at a fixed number of sites, Å³, from the stress": 5.8}, "search": {"starts": 6, "of which ended in this form": 2, "next lowest ends, in r²SCAN": [{"eV higher, in the small cell": 0.51, "nearest atoms": {"Al": 5}, "shortest distance, Å": 2.04}, {"eV higher, in the small cell": 0.52, "nearest atoms": {"Al": 6}, "shortest distance, Å": 2.02}, {"eV higher, in the small cell": 1.63, "nearest atoms": {"Al": 5}, "shortest distance, Å": 1.95}]}, "doubts": ["Some of these results are doubtful; see the notes after them."], "notes_on_the_results": {"doubts": ["Defects add very much in this crystal, as they do in semimetals. The value is only the slope at vanishing concentration, with the pure, cold crystal's Fermi level. A whole at.% would shift and blur the bands, and may add far less, as it may at room temperature.", "The small cell's value is 17% lower, so the large one's may not have converged.", "In r²SCAN it lies 0.6 eV above two separate defects, C between the sites and a vacancy on the V site, so it's probably only metastable against parting into those."]}}], "where it sits": {"about": "Each place's energy over the lowest one's, in eV, with any host atom that it replaces returned to the crystal. Vibrations are left out, and this doesn't say how much dissolves. The energies depend on the host's chemical potentials, and are given at the two outer bounds, where one of its own point defects costs nothing. A compound that forms a second phase first can stop an eV or more short of either. A functional is left out if those defects lack it, or if in it they would form by themselves. A place that is lowest at both bounds is lowest at any composition, and otherwise these don't settle it.", "at the bound that is rich in Al": {"between the sites": {"r²SCAN": 0.0, "PBEsol": 0.0, "RPBE": 0.0}, "bound to a vacancy on the Al site 2b": {"r²SCAN": 1.51, "PBEsol": 1.44, "RPBE": 1.21}, "bound to a vacancy on the Al site 4d": {"r²SCAN": 1.96, "PBEsol": 1.85, "RPBE": 1.64}, "beside a vacancy on the V site": {"r²SCAN": 0.57, "PBEsol": 0.69, "RPBE": 0.57}}, "at the bound that is rich in V": {"between the sites": {"r²SCAN": 0.0, "PBEsol": 0.0, "RPBE": 0.0}, "bound to a vacancy on the Al site 2b": {"r²SCAN": 0.72, "PBEsol": 0.72, "RPBE": 0.54}, "bound to a vacancy on the Al site 4d": {"r²SCAN": 1.18, "PBEsol": 1.12, "RPBE": 0.97}, "beside a vacancy on the V site": {"r²SCAN": 2.92, "PBEsol": 2.86, "RPBE": 2.58}}, "halfway between those": {"between the sites": {"r²SCAN": 0.0, "PBEsol": 0.0, "RPBE": 0.0}, "bound to a vacancy on the Al site 2b": {"r²SCAN": 1.11, "PBEsol": 1.08, "RPBE": 0.87}, "bound to a vacancy on the Al site 4d": {"r²SCAN": 1.57, "PBEsol": 1.49, "RPBE": 1.31}, "beside a vacancy on the V site": {"r²SCAN": 1.75, "PBEsol": 1.77, "RPBE": 1.57}}}, "series": ["The resistivity of C between the sites in conductors for wiring (those whose own defects typically add over 60 µΩ·cm per at.%)", "The resistivity of foreign atoms between the sites of Al3V", "The resistivity of C in place of an atom in conductors for wiring (those whose own defects typically add over 60 µΩ·cm per at.%)", "The resistivity of foreign atoms on the Al site 2b of Al3V", "The resistivity of foreign atoms on the Al site 4d of Al3V", "The resistivity of foreign atoms on the V site of Al3V"], "structures, in r²SCAN": {"crystal": {"primitive vectors, Å": [[-3.7451, 0.0, 0.0], [0.0, 3.7451, 0.0], [1.8725, -1.8725, -4.1206]], "atoms, Å": ["Al -1.8725 1.8725 0", "Al 0 1.8725 -2.0603", "Al -1.8725 0 -2.0603", "V 0 0 0"], "supercell, in primitive vectors": [[2, 2, 4], [-1, -5, -2], [3, -1, -2]]}, "C between the sites": {"place in the crystal, Å": [0.0, 1.873, 0.0], "nearest atoms, from there": ["C 0 0 0", "V 0 -1.941 0", "V 0 1.941 0", "Al -1.989 0 0", "Al 1.989 0 0", "Al 0 0 -2.119", "Al 0 0 2.119", "Al -1.892 -1.91 -2.075", "Al -1.892 1.91 2.075", "Al -1.892 1.91 -2.075", "Al -1.892 -1.91 2.075", "Al 1.892 1.91 2.075", "Al 1.892 1.91 -2.075", "Al 1.892 -1.91 2.075", "Al 1.892 -1.91 -2.075", "V -3.758 1.888 0", "V -3.758 -1.888 0", "V 3.758 1.888 0", "V 3.758 -1.888 0", "Al -1.901 -3.775 0", "Al -1.901 3.775 0", "Al 1.901 -3.775 0", "Al 1.901 3.775 0", "Al -3.752 0 2.07", "Al -3.752 0 -2.07", "Al 3.752 0 2.07", "Al 3.752 0 -2.07"]}, "C bound to a vacancy on the Al site 2b": {"place in the crystal, Å": [-1.873, 1.873, 0.0], "nearest atoms, from there": ["C 0 1.785 0", "Al 0 -1.824 -1.965", "Al 0 -1.824 1.965", "V -1.925 1.915 0", "V 1.925 1.915 0", "V 1.934 -1.925 0", "V -1.934 -1.925 0", "Al 0 1.821 2.051", "Al 0 1.821 -2.051", "Al 1.891 -0.017 -2.013", "Al -1.891 -0.017 2.013", "Al -1.891 -0.017 -2.013", "Al 1.891 -0.017 2.013", "Al 0 -3.714 0", "Al -3.741 -0.021 0", "Al 3.741 -0.021 0", "Al 0 3.827 0", "V 0 0.007 -4.076", "V 0 0.007 4.076", "Al 1.866 -3.74 -2.052", "Al -1.866 -3.74 -2.052", "Al -1.866 -3.74 2.052", "Al 1.866 -3.74 2.052"]}, "C bound to a vacancy on the Al site 4d": {"place in the crystal, Å": [0.0, 1.873, -2.06], "nearest atoms, from there": ["C 0 0 2.05", "Al -1.788 -1.798 -0.021", "Al -1.788 1.798 -0.021", "Al 1.788 1.798 -0.021", "Al 1.788 -1.798 -0.021", "Al 0 1.799 -2.022", "Al 0 -1.799 -2.022", "Al -1.954 0 2.019", "Al 1.954 0 2.019", "V -1.928 0 -2.107", "V 1.928 0 -2.107", "V 0 -1.939 2.121", "V 0 1.939 2.121", "Al -3.729 0 -0.02", "Al 3.729 0 -0.02", "Al 0 -3.733 -0.005", "Al 0 3.733 -0.005", "Al 0 0 -4.116", "Al 0 0 4.173", "V -1.866 3.738 -2.067", "V -1.866 -3.738 -2.067", "V 1.866 3.738 -2.067", "V 1.866 -3.738 -2.067", "Al -3.747 1.876 -2.064", "Al 3.747 1.876 -2.064", "Al -3.747 -1.876 -2.064", "Al 3.747 -1.876 -2.064"]}, "C beside a vacancy on the V site": {"place in the crystal, Å": [0.0, 0.0, 0.0], "nearest atoms, from there": ["C -1.85 0 0", "Al 1.812 -1.818 0", "Al 1.812 1.818 0", "Al -1.79 -1.944 0", "Al -1.79 1.944 0", "Al -1.855 0 -2.057", "Al -1.855 0 2.057", "Al 1.893 0 2.075", "Al 1.893 0 -2.075", "Al 0.039 -1.927 -2.095", "Al 0.039 1.927 -2.095", "Al 0.039 1.927 2.095", "Al 0.039 -1.927 2.095", "V 3.74 0 0", "V 0.03 -3.765 0", "V 0.03 3.765 0", "V -3.86 0 0", "Al 0.019 0 -4.071", "Al 0.019 0 4.071", "Al 3.745 1.878 2.051", "Al 3.745 -1.878 -2.051", "Al 3.745 -1.878 2.051", "Al 3.745 1.878 -2.051", "Al -1.877 -3.752 2.057", "Al -1.877 -3.752 -2.057", "Al -1.877 3.752 2.057", "Al -1.877 3.752 -2.057"]}}, "run_times": ["r²SCAN relaxation of the perfect crystal in our DFT code (4 atoms): 13 s on 8 vCPUs (AMD EPYC).", "r²SCAN relaxations from several starts, without symmetry, in our DFT code, 4 runs (64 to 65 atoms): 613 to 2,374 s each on 16 vCPUs (AMD EPYC, Intel Xeon, Intel Xeon 6975P-C).", "r²SCAN search for lower electronic states in our DFT code, 4 runs (64 to 65 atoms): 266 to 495 s each on 16 vCPUs (AMD EPYC, Intel Xeon, Intel Xeon 6975P-C).", "PBEsol stresses of the perfect crystal, for its volume, in our DFT code (4 atoms): 15 s on 8 vCPUs (AMD EPYC).", "PBEsol search for lower electronic states in our DFT code, 4 runs (64 to 65 atoms): 91 to 164 s each on 16 vCPUs (AMD EPYC, Intel Xeon, Intel Xeon Platinum 8488C).", "RPBE stresses of the perfect crystal, for its volume, in our DFT code (4 atoms): 16 s on 8 vCPUs (AMD EPYC).", "RPBE search for lower electronic states in our DFT code, 4 runs (64 to 65 atoms): 120 to 433 s each on 16 vCPUs (Intel Xeon, Intel Xeon 6975P-C, Intel Xeon Platinum 8488C).", "r²SCAN relaxation in our DFT code, 4 runs (256 to 257 atoms): 330 to 697 s each on 16 vCPUs (AMD EPYC, Intel Xeon Platinum 8488C).", "r²SCAN residual resistivity in our DFT code, 15 runs (64 to 257 atoms): 26 to 58 s each on one H100.", "r²SCAN single point on the perfect supercell in our DFT code, 2 runs (64 to 256 atoms): 6 to 41 s each on 16 vCPUs (AMD EPYC).", "r²SCAN single point on the perfect supercell in our DFT code (256 atoms): 8 s on one H100.", "PBEsol residual resistivity in our DFT code, 8 runs (256 to 257 atoms): 28 to 59 s each on one H100.", "PBEsol single point on the perfect supercell in our DFT code (256 atoms): 36 s on 16 vCPUs (AMD EPYC).", "PBEsol single point on the perfect supercell in our DFT code (256 atoms): 8 s on one H100.", "RPBE residual resistivity in our DFT code, 8 runs (256 to 257 atoms): 34 to 56 s each on one H100.", "RPBE single point on the perfect supercell in our DFT code (256 atoms): 23 s on 16 vCPUs (AMD EPYC).", "RPBE single point on the perfect supercell in our DFT code (256 atoms): 11 s on one H100.", "LAK stresses of the perfect crystal, for its volume, in our DFT code (4 atoms): 20 s on 8 vCPUs (AMD EPYC).", "LAK residual resistivity in our DFT code, 8 runs (256 to 257 atoms): 48 to 61 s each on one H100.", "r²SCAN stresses of the perfect crystal, for its volume, in our DFT code (4 atoms): 25 s on 8 vCPUs (AMD EPYC)."]}